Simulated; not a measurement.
{"material": "amorphous SiO₂/largely crystalline HfO₂ with an oxide layer of La, at 3.6×10¹⁴ cations/cm²", "family": "thinner and thicker dipole layers between amorphous silica and largely crystalline hafnia", "design": {"dopant": "La", "codopant": null, "share": 50, "cations": 4}, "added_cations_1e14_per_cm2": {"La": 3.63}, "method": "Learned potentials made this structure. NEP89 quenched the two films, and PET-MAD relaxed them, and then, with every mass set to 25 u, melted the middle of the stack at 5000 K, held it at 3200 K for 4.5 ps, cooled it to 1400 K in 9 ps and then to 100 K, and relaxed it. r²SCAN at 500 eV (PAW, Γ point, dipole correction) then relaxed it for up to 12 steps, towards 0.12 eV/Å. Atoms tagged 0 stayed where the potentials put them, and those tagged 2 moved as one body. The undoped stacks' and crystalline oxides' values were calculated beforehand in the DFT code, with the same PAW files. A threshold shift is the vacuum step of a blank, which is the same stack with a layer of HfO₂, less this stack's. The blank's layer has as many cations as this one. What HSE06 adds to the blank is taken from a blank with eight. No cell was tested for whether bonds still join the silica to the hafnia.", "check_against_measurements": "At this dose the method failed its check. With La, Al and Y, mean shifts from the blank were 0.165 V off, where predicting no shift gives 0.166, though the three came out in the measured order. From the stack with no layer, which wasn't the check's zero, they were 0.05 V off. The measured values were interpolated or scaled from other doses, and the other elements and quantities are unchecked at this one. Measured with La alone, in other stacks: −55 mV for each 10¹⁴/cm² (Suarez-Segovia et al., IEEE Electron Device Letters), and −0.35 V from a cap of unknown dose (Sato et al., VLSI Symposium 2008).", "limits": "There is no silicon channel, gate metal or fixed charge, and the layer was put at the interface by hand. The potentials have no explicit long-range electrostatics. PET-MAD's energies favour large dipoles more than r²SCAN's do, so it probably exaggerates differences between layers. The slab's free faces can set its gap. The melt's height is fixed by an assumed volume for each oxide, which the added thickness mostly repeats.", "note": "This is one small glass. Its step scatters from glass to glass by 0.6 to 1.2 V, depending on the layer, so only the mean of many is a prediction. A state's shares are as the DFT code divides it among the atoms, and another division would give other shares.", "zero_of_the_shifts": "The blank only adds HfO₂ to HfO₂, which should shift nothing, yet its vacuum step lies 0.21 ± 0.05 V from that of the stack with no layer, for an unknown cause. So the zero of these shifts is unsure by about that much, and those from the blank were mostly more negative than the measured ones.", "threshold_shift_of_all_cells_V": {"mean": -0.358, "standard_error": 0.069, "cells": 128, "mean_from_the_stack_with_no_layer": -0.145}, "r2SCAN": {"vacuum_step_hafnia_less_silica_eV": -1.562, "slab_gap_eV": 4.474, "highest_filled_state_shares": {"Si": 0.0, "O": 0.95, "Hf": 0.05, "La": 0.0}, "lowest_empty_state_shares": {"Si": 0.01, "O": 0.37, "Hf": 0.28, "La": 0.34}, "threshold_shift_V": -0.845, "largest_force_left_eV_per_angstrom": 0.165, "dopants": {"La": {"effective_coordination_number": 4.82, "oxygen_bond_angstrom": 2.41, "share_of_its_oxygens_on_Si": 0.75, "share_of_its_oxygens_on_Hf": 0.44}}, "Si_O_Si_bridges": 41, "oxygens_on_one_Si": 14, "O_O_bonds": 0}, "structure_from_the_learned_potentials": {"cell_angstrom": [10.5, 10.5, 28.0], "elements": "Si O O O O O Si O O O O O Si Si O Si O O O Si O O O Si O Si Si Si O O Si Si O Si Si Si O O O Si Si O Si O O Si O O O O O Si O Si O O O O Si O Si O Si O O O O O O O O O O O O O O O Hf Hf O O O O O Hf Hf Hf Hf O O O O O O O Hf O Hf Hf O Hf O Hf Hf O O O O O Hf O O O O O O Hf O O O Hf O O Hf Hf O Hf O O Hf O Hf Hf O Hf O O O O O O Hf Hf La La O O La O La O O O", "tags": "1101111100111111100001001000011101100010000010000010101010100010111001111112221212212121112122112122222122211121121221121211111222122122111222111111111111", "positions_angstrom": [[10.439, 1.584, 11.682], [7.99, 1.765, 15.442], [5.498, 1.942, 7.745], [5.522, 8.666, 11.843], [5.854, 10.481, 14.12], [3.82, 7.528, 10.082], [2.548, 6.734, 9.413], [9.704, 0.238, 12.129], [8.62, 5.064, 6.645], [3.021, 6.167, 7.951], [3.365, 3.742, 11.732], [7.539, 3.905, 10.842], [5.383, 7.712, 10.549], [7.963, 3.137, 12.215], [2.936, 6.346, 12.849], [6.233, 6.951, 15.047], [6.149, 6.272, 10.751], [2.45, 4.68, 5.742], [6.457, 4.384, 7.974], [3.416, 8.642, 6.206], [3.221, 0.674, 7.385], [8.242, 5.858, 9.203], [1.993, 8.897, 7.002], [6.089, 3.212, 6.923], [6.64, 5.595, 15.769], [8.752, 9.887, 7.267], [2.376, 6.126, 6.436], [6.188, 8.374, 7.757], [5.011, 3.895, 5.919], [3.634, 1.727, 9.905], [2.361, 5.05, 11.979], [3.136, 2.133, 11.474], [9.232, 0.253, 5.968], [7.613, 5.531, 10.655], [8.237, 5.745, 13.466], [0.744, 7.982, 7.529], [3.233, 3.182, 7.738], [9.786, 8.64, 7.44], [1.211, 7.627, 9.067], [7.53, 5.58, 7.761], [8.826, 3.444, 6.546], [0.48, 1.343, 7.585], [0.002, 1.269, 6.026], [3.533, 9.895, 5.176], [2.102, 5.616, 10.472], [3.462, 3.5, 6.138], [7.404, 2.807, 6.075], [4.726, 8.61, 7.139], [8.807, 0.345, 8.586], [3.287, 2.171, 5.232], [3.827, 7.078, 17.212], [3.953, 1.818, 8.287], [1.572, 1.696, 11.839], [2.821, 0.724, 5.779], [1.108, 4.503, 12.758], [9.991, 2.781, 5.619], [9.566, 2.834, 12.392], [9.069, 2.975, 8.088], [3.122, 6.71, 14.461], [6.768, 6.92, 7.339], [9.789, 1.638, 8.646], [0.836, 6.633, 6.598], [9.27, 0.702, 15.444], [7.237, 9.408, 7.093], [6.428, 8.197, 16.021], [10.278, 1.91, 10.109], [7.282, 7.058, 13.771], [3.229, 7.18, 5.525], [1.272, 0.677, 5.265], [8.575, 6.05, 11.874], [7.138, 1.796, 12.541], [6.16, 8.521, 9.358], [1.033, 5.359, 18.864], [9.021, 5.341, 19.147], [9.044, 1.897, 19.187], [10.099, 5.376, 22.775], [2.042, 5.382, 22.814], [7.61, 3.633, 21.006], [2.543, 1.827, 17.552], [0.894, 0.126, 22.395], [9.275, 0.328, 17.112], [10.136, 3.625, 20.818], [2.043, 8.875, 22.814], [6.569, 3.468, 17.146], [4.843, 5.388, 22.756], [0.039, 0.074, 18.745], [3.474, 8.88, 21.28], [10.455, 3.632, 18.718], [2.506, 5.367, 17.398], [3.751, 8.912, 19.069], [4.845, 1.887, 22.758], [6.297, 5.509, 18.637], [10.136, 7.127, 20.818], [4.885, 7.132, 20.798], [1.076, 1.873, 18.969], [6.696, 0.235, 17.22], [8.727, 5.383, 21.302], [4.761, 6.896, 14.41], [8.726, 1.883, 21.302], [0.894, 7.128, 22.397], [7.612, 7.135, 21.007], [6.135, 0.136, 22.39], [4.844, 8.885, 22.754], [2.477, 8.781, 17.344], [0.895, 3.627, 22.397], [2.356, 0.128, 20.996], [4.884, 3.631, 20.801], [1.077, 8.819, 18.922], [6.24, 1.872, 19.041], [3.766, 5.323, 19.126], [6.136, 3.634, 22.389], [1.256, 7.123, 17.149], [3.916, 0.234, 17.068], [7.284, 5.385, 22.819], [3.746, 1.854, 19.155], [2.358, 3.631, 20.999], [10.099, 8.884, 22.774], [7.836, 9.02, 17.174], [3.826, 3.517, 17.15], [2.046, 1.877, 22.814], [6.329, 8.726, 18.643], [6.136, 7.135, 22.386], [9.143, 3.643, 17.156], [2.509, 5.477, 15.314], [5.084, 7.141, 18.741], [7.838, 5.227, 17.329], [8.705, 9.735, 15.001], [3.475, 1.88, 21.282], [7.286, 1.887, 22.824], [7.608, 0.137, 21.008], [5.151, 3.625, 18.66], [7.284, 8.886, 22.82], [3.474, 5.382, 21.282], [5.192, 0.087, 18.633], [2.355, 7.13, 20.995], [8.726, 8.886, 21.3], [9.037, 8.985, 19.016], [1.336, 3.554, 17.047], [1.439, 0.075, 17.175], [4.883, 0.133, 20.801], [10.104, 1.877, 22.77], [10.134, 0.124, 20.815], [10.328, 7.116, 18.651], [7.75, 1.929, 17.622], [7.727, 9.793, 12.832], [0.342, 3.824, 14.707], [2.678, 8.234, 14.917], [7.485, 4.227, 13.387], [5.894, 2.161, 14.455], [4.0, 1.318, 12.576], [4.014, 9.59, 13.324], [0.061, 1.455, 14.935], [9.381, 5.565, 14.542], [8.78, 7.106, 17.233]]}, "structure_after_r2SCAN": {"cell_angstrom": [10.5, 10.5, 28.0], "elements": "Si O O O O O Si O O O O O Si Si O Si O O O Si O O O Si O Si Si Si O O Si Si O Si Si Si O O O Si Si O Si O O Si O O O O O Si O Si O O O O Si O Si O Si O O O O O O O O O O O O O O O Hf Hf O O O O O Hf Hf Hf Hf O O O O O O O Hf O Hf Hf O Hf O Hf Hf O O O O O Hf O O O O O O Hf O O O Hf O O Hf Hf O Hf O O Hf O Hf Hf O Hf O O O O O O Hf Hf La La O O La O La O O O", "tags": "1101111100111111100001001000011101100010000010000010101010100010111001111112221212212121112122112122222122211121121221121211111222122122111222111111111111", "positions_angstrom": [[10.504, 1.419, 11.604], [8.364, 1.435, 15.013], [5.498, 1.942, 7.745], [5.545, 8.524, 11.8], [5.95, 10.237, 13.951], [3.825, 7.416, 10.084], [2.519, 6.7, 9.398], [9.801, 0.031, 11.918], [8.62, 5.064, 6.645], [3.021, 6.167, 7.951], [3.302, 3.71, 11.671], [7.6, 3.742, 10.674], [5.393, 7.569, 10.517], [7.963, 2.906, 12.027], [2.931, 6.31, 12.627], [6.255, 6.696, 14.887], [6.193, 6.144, 10.721], [2.45, 4.68, 5.742], [6.457, 4.384, 7.974], [3.416, 8.642, 6.206], [3.221, 0.674, 7.385], [8.28, 5.833, 9.187], [1.993, 8.897, 7.002], [6.089, 3.212, 6.923], [6.582, 5.234, 15.407], [8.752, 9.887, 7.267], [2.376, 6.126, 6.436], [6.188, 8.374, 7.757], [5.011, 3.895, 5.919], [3.656, 1.689, 9.903], [2.276, 4.997, 11.858], [3.167, 2.099, 11.465], [9.232, 0.253, 5.968], [7.655, 5.38, 10.604], [8.18, 5.456, 13.42], [0.744, 7.982, 7.529], [3.233, 3.182, 7.738], [9.786, 8.64, 7.44], [1.215, 7.644, 9.07], [7.53, 5.58, 7.761], [8.826, 3.444, 6.546], [0.48, 1.343, 7.585], [0.002, 1.269, 6.026], [3.533, 9.895, 5.176], [2.004, 5.528, 10.351], [3.462, 3.5, 6.138], [7.404, 2.807, 6.075], [4.726, 8.61, 7.139], [8.807, 0.345, 8.586], [3.287, 2.171, 5.232], [4.077, 6.759, 16.835], [3.953, 1.818, 8.287], [1.623, 1.604, 11.852], [2.821, 0.724, 5.779], [1.011, 4.517, 12.663], [9.991, 2.781, 5.619], [9.565, 2.628, 12.314], [9.069, 2.975, 8.088], [3.242, 6.548, 14.214], [6.768, 6.92, 7.339], [9.789, 1.638, 8.646], [0.836, 6.633, 6.598], [9.571, 0.296, 15.028], [7.237, 9.408, 7.093], [6.507, 7.697, 16.129], [10.397, 1.882, 10.066], [7.385, 6.888, 13.701], [3.229, 7.18, 5.525], [1.272, 0.677, 5.265], [8.621, 5.798, 11.865], [7.156, 1.551, 12.27], [6.161, 8.446, 9.361], [1.407, 5.026, 18.499], [9.373, 5.009, 18.647], [9.438, 1.59, 18.744], [10.494, 5.085, 22.323], [2.437, 5.091, 22.362], [8.005, 3.343, 20.554], [2.931, 1.559, 17.135], [1.289, -0.165, 21.943], [9.646, -0.012, 16.702], [10.532, 3.334, 20.366], [2.438, 8.584, 22.362], [6.946, 3.133, 16.639], [5.239, 5.097, 22.304], [0.438, -0.212, 18.317], [3.87, 8.589, 20.828], [10.811, 3.324, 18.29], [2.858, 5.033, 17.033], [4.123, 8.692, 18.55], [5.24, 1.596, 22.306], [6.681, 5.248, 18.107], [10.531, 6.837, 20.366], [5.28, 6.841, 20.345], [1.457, 1.577, 18.561], [7.059, -0.06, 16.802], [9.122, 5.092, 20.85], [4.856, 6.873, 14.135], [9.122, 1.592, 20.85], [1.29, 6.837, 21.944], [8.007, 6.844, 20.554], [6.53, -0.155, 21.938], [5.239, 8.594, 22.302], [2.714, 8.384, 16.947], [1.291, 3.336, 21.945], [2.751, -0.163, 20.544], [5.279, 3.34, 20.349], [1.386, 8.481, 18.515], [6.636, 1.633, 18.6], [4.177, 5.026, 18.693], [6.532, 3.344, 21.937], [1.506, 6.747, 16.755], [4.387, 0.228, 16.509], [7.679, 5.094, 22.367], [4.13, 1.572, 18.726], [2.754, 3.34, 20.547], [10.494, 8.593, 22.322], [8.159, 8.713, 16.906], [4.206, 3.254, 16.71], [2.441, 1.586, 22.362], [6.718, 8.555, 18.429], [6.532, 6.844, 21.934], [9.51, 3.313, 16.702], [2.804, 5.207, 14.978], [5.522, 6.93, 18.217], [8.203, 4.932, 16.685], [8.902, 9.353, 14.662], [3.871, 1.589, 20.83], [7.682, 1.596, 22.372], [8.004, -0.154, 20.556], [5.564, 3.405, 18.206], [7.679, 8.596, 22.368], [3.87, 5.092, 20.83], [5.537, -0.13, 18.182], [2.751, 6.84, 20.543], [9.122, 8.595, 20.848], [9.39, 8.693, 18.61], [1.678, 3.237, 16.622], [1.872, -0.23, 16.8], [5.278, -0.158, 20.349], [10.499, 1.586, 22.318], [10.53, -0.167, 20.363], [10.626, 6.769, 18.233], [8.137, 1.617, 17.195], [7.748, 9.616, 12.577], [0.413, 3.402, 14.475], [2.751, 8.038, 14.75], [7.42, 3.963, 13.2], [6.026, 1.947, 14.386], [4.071, 1.347, 12.586], [4.019, 9.532, 13.214], [0.395, 1.003, 14.511], [9.188, 5.122, 14.632], [9.068, 6.832, 16.832]]}, "run_times": ["melt and quench of 2 cells with the learned potential PET-MAD, 64 runs (154 atoms): 1,943 to 4,357 s each on 4 vCPUs (AMD EPYC, Intel Xeon).", "r²SCAN relaxation, 128 runs (154 atoms): 103 to 865 s each on 16 vCPUs (AMD EPYC, Intel Xeon).", "HSE06 single point, 4 runs (154 atoms): 361 to 417 s each on 16 vCPUs (AMD EPYC)."]}